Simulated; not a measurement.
{"material": "amorphous Si₅₇H₂₆N₁₇ at 2.243 g/cm³", "nominal_atomic_percent": {"H": 26.0, "N": 17.0, "Si": 57.0}, "how_its_cells_were_made": "Learned potentials (NEPs) cooled 6 melts of about 121 atoms (starting temperature 2800 to 3300 K) at 6.2 to 29 K/ps, at the stated density. Of several coolings of each, the amorphous one of lowest energy was annealed by the learned potential PET-MAD. The amorphous ones were 4 from NEP89 and 2 from the NEP fitted to PBEsol. VASP, in r²SCAN+rVV10 without spin, then relaxed each glass's atoms at 0 K. Springs hindered gas molecules from forming while it was hot. The density is an input. So fast a quench leaves far more dangling bonds than a real film has, and the composition may really crystallise or unmix.", "cell": "Number 1 of 6. One cell's values scatter about the glass's.", "atoms_in_the_cell": {"H": 31, "N": 21, "Si": 69}, "structure": {"method": "A learned potential's quench, last relaxed in r²SCAN+rVV10 by our DFT code.", "cubic_cell_side_angstrom": 11.877, "positions_angstrom": {"H": [[5.41, 8.93, 5.29], [2.81, 10.99, 8.42], [5.17, 1.5, 1.18], [7.18, 4.62, 1.68], [3.62, 3.68, 7.55], [10.08, 6.6, 4.32], [6.2, 7.96, 3.21], [3.8, 10.25, 5.58], [11.13, 11.27, 4.33], [7.52, 7.18, 9.86], [6.76, 4.71, 8.82], [11.22, 11.56, 7.44], [8.34, 6.3, 11.7], [10.39, 1.39, 3.31], [4.66, 0.07, 3.33], [2.51, 9.09, 1.4], [0.21, 2.84, 1.69], [6.67, 1.88, 8.12], [4.45, 7.1, 6.32], [4.57, 8.84, 0.86], [11.44, 3.9, 11.54], [5.76, 6.29, 2.43], [11.2, 10.06, 11.12], [2.95, 7.05, 1.91], [3.76, 8.33, 3.43], [5.96, 6.9, 11.86], [5.66, 0.34, 5.62], [9.63, 0.33, 5.92], [7.42, 3.61, 7.26], [10.34, 7.44, 6.38], [1.35, 8.12, 3.28]], "N": [[1.76, 3.44, 4.8], [3.37, 3.09, 0.19], [1.39, 1.24, 7.97], [4.23, 1.18, 7.66], [11.81, 1.54, 5.65], [3.12, 0.87, 5.14], [1.14, 1.06, 3.26], [4.77, 11.08, 11.35], [4.97, 2.98, 9.75], [0.38, 10.87, 1.43], [2.34, 10.56, 3.43], [3.47, 2.57, 2.88], [11.33, 2.47, 9.56], [2.77, 0.44, 1.07], [2.16, 3.61, 9.52], [1.3, 10.8, 6.1], [0.47, 3.79, 7.29], [3.06, 1.06, 10.18], [1.95, 10.52, 11.03], [10.97, 4.16, 4.82], [5.18, 2.89, 5.63]], "Si": [[1.62, 6.98, 10.83], [5.44, 6.22, 7.06], [0.47, 9.18, 6.27], [7.92, 0.6, 10.6], [6.13, 3.54, 4.28], [8.17, 2.97, 10.84], [10.68, 7.65, 0.92], [10.46, 5.77, 8.95], [4.32, 6.46, 9.08], [11.82, 9.02, 8.7], [0.5, 0.33, 6.81], [2.69, 11.07, 5.05], [1.16, 6.71, 5.63], [9.36, 9.41, 8.52], [7.64, 8.67, 9.92], [9.03, 10.8, 1.48], [3.73, 1.86, 1.36], [2.06, 6.18, 1.08], [11.26, 7.32, 10.46], [7.2, 5.88, 2.49], [7.6, 9.31, 0.31], [9.28, 3.7, 4.96], [5.87, 11.56, 10.09], [7.86, 11.85, 3.26], [1.68, 11.64, 2.25], [2.38, 2.01, 4.06], [0.89, 2.78, 8.62], [7.75, 10.38, 7.01], [8.04, 2.34, 3.38], [8.97, 2.91, 1.22], [6.27, 9.14, 4.1], [3.96, 8.71, 8.81], [0.3, 3.25, 5.68], [0.56, 5.54, 7.64], [9.51, 11.75, 9.07], [5.2, 5.82, 11.19], [8.31, 10.03, 4.76], [7.4, 7.11, 6.19], [6.27, 4.1, 10.1], [5.43, 1.57, 8.85], [11.02, 9.72, 2.03], [4.59, 1.3, 5.99], [11.55, 0.92, 4.08], [11.81, 5.88, 1.96], [2.26, 5.39, 9.21], [8.72, 0.66, 7.05], [6.06, 9.78, 8.57], [4.37, 4.26, 6.42], [11.35, 5.8, 4.25], [2.87, 0.58, 8.51], [9.55, 0.84, 0.34], [3.38, 2.76, 10.4], [5.42, 10.06, 0.75], [2.06, 9.17, 9.94], [8.39, 7.22, 1.01], [2.53, 8.94, 2.86], [9.32, 7.17, 7.45], [11.13, 3.83, 1.11], [11.1, 0.92, 10.41], [8.76, 2.98, 7.15], [0.37, 11.05, 11.54], [10.68, 9.57, 4.45], [9.87, 3.47, 9.24], [4.22, 4.18, 3.03], [2.76, 4.92, 4.86], [3.76, 4.69, 0.8], [3.16, 11.68, 11.37], [5.72, 11.04, 2.83], [7.66, 5.33, 4.71]]}}, "density": {"method": "It's an input.", "g_per_cm3": 2.24}, "pressure": {"method": "The static pressure at that density, in r²SCAN+rVV10 by our DFT code.", "known_error": "It was within 1.5 GPa of VASP's in 19 films. It depends on the quench, and isn't a prediction of a deposited film's stress.", "gpa": 1.0}, "thermal_conductivity": {"method": "Calculated by the harmonic theory of Allen and Feldman, in r²SCAN+rVV10 without spin, by our plane-wave PAW DFT code. That relaxed the cell's atoms again at its volume, to 0.003 eV/Å, and found its force constants by perturbation theory, at 500 eV and the k-point (¼, ¼, ¼). They were interpolated to 4×4×4 wavevectors. The long-ranged forces of the Born charges are left out in this cell, where the filled and empty levels at that k-point, which may be a defect's, lie within 0.5 eV, and the levels there are smeared by 0.05 eV. A mode's diffusivity sums its couplings to the others by the heat flux, and we gave that sum's delta function a Gaussian's standard deviation of 1.3 meV, which is four spacings of the lower half of the modes. The modes have Bose–Einstein statistics, and the structure is frozen at every temperature. Anharmonicity, the long free paths of sound waves, any electrons' heat and a film's interfaces are left out.", "known_error": "It failed its check, and can read far too low. For 17 films of silicon nitride, silicon and carbon at room temperature, it gave a median 0.7 of the measured value, and 0.4 to 1.0 for eight in ten. It told them apart no better than one constant does. Hydrogenated silicon came out at a third of the measured value, and a bulk diamond-like carbon at under a tenth. Three carbon films read 0.8 to 1.5 at room temperature, and 0.4 to 0.9 at 100 K.", "cautions": ["Some of these results are doubtful; see the notes after them."], "at_300_k_w_per_m_k": 0.647, "along_x_y_and_z_at_300_k_w_per_m_k": [0.611, 0.534, 0.794], "by_temperature_w_per_m_k": {"100 K": 0.355, "150 K": 0.482, "200 K": 0.561, "250 K": 0.612, "300 K": 0.647, "400 K": 0.688, "500 K": 0.711, "600 K": 0.724}, "notes_on_the_results": {"cautions": ["In this cell, halving or doubling the Gaussian changes the value at 100 K by 11%."]}}, "run_times": ["r²SCAN+rVV10 relaxation, perturbation theory and Allen–Feldman sums in our DFT code (121 atoms): 1,532 s on 16 vCPUs (AMD EPYC)."]}